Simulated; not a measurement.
{"series": "Films of Mo3Si (A15) with diffuse faces", "what_changes": "the face and the current's direction", "about": "These values are gathered from the members' own records, and the series may have further members that aren't given here. A pair of members is compared in the methods that have both. The methods disagree on it if two put it in opposite orders, each by more than any stated margin, and it's otherwise too close to tell if one is within that margin. Signs are counted likewise. A percentage is null where the mean size is within the margin. Agreement between methods doesn't show that they're right.", "quantities": [{"quantity": "the resistivity at 10 nm and 295 K, in µΩ cm", "methods_and_checks": ["Plane-wave PAW DFT, on perfect crystals, each at its functional's own 0 K lattice. Each film or square line is a flawless single crystal at 295 K, with the bulk's bands, and with walls that are assumed to scatter every electron diffusely. Grain boundaries, liners, surface states and confinement are left out, so the narrowest widths only show that model's limit. It's solved in the relaxation-time approximation, in which each state takes the transport time of the nearest patch of the Fermi surface in the bulk's full Boltzmann solution for scattering by phonons. A mean is over 192 evenly spread orientations, as for long grains in series. This model passed its lab check on elemental metals' films. With diffuse faces the main method differed from 16 measured rises in resistivity of thin single-crystal films, of 6 elemental metals and nearly all from one laboratory, by 39% on average (12 too low), where our limit for passing is 50%, and gave about half of the one magnet's. It differed from 12 less certain values by a factor of 1.5 on average. An earlier study of this model missed a stricter limit on more films. Lines are unchecked. No compound has a firm check. The indices count a conventional cell whose a, b and c are 4.88, 4.88 and 4.88 Å."], "members": [{"member": "(001), with the current along [100]", "r²SCAN": 18.0, "PBEsol": 17.4, "RPBE": 19.4, "r²SCAN with spin–orbit coupling": 18.4}, {"member": "(001), with the current at right angles to [100]", "r²SCAN": 18.0, "PBEsol": 17.4, "RPBE": 19.4, "r²SCAN with spin–orbit coupling": 18.4}, {"member": "(110), with the current along [001]", "r²SCAN": 17.8, "PBEsol": 17.2, "RPBE": 19.1, "r²SCAN with spin–orbit coupling": 18.1}, {"member": "(110), with the current at right angles to [001]", "r²SCAN": 16.7, "PBEsol": 16.3, "RPBE": 18.1, "r²SCAN with spin–orbit coupling": 16.9}, {"member": "(111), with the current along [10-1]", "r²SCAN": 17.2, "PBEsol": 16.7, "RPBE": 18.6, "r²SCAN with spin–orbit coupling": 17.4}, {"member": "(111), with the current at right angles to [10-1]", "r²SCAN": 17.2, "PBEsol": 16.7, "RPBE": 18.6, "r²SCAN with spin–orbit coupling": 17.4}], "agreement": {"margin": 0.2, "all methods": {"on_each_member's_sign": {"agree": 6, "disagree": 0}, "on_each_pair's_order": {"agree": 11, "disagree": 0, "too_close_to_tell": 4}}, "PBEsol against r²SCAN": {"on_each_member's_sign": {"agree": 6, "disagree": 0}, "on_each_pair's_order": {"agree": 11, "disagree": 0, "too_close_to_tell": 4}, "mean_difference": -0.533, "mean_absolute_difference_as_percent_of_the_mean_size": 3.1, "mean_absolute_difference_in_changes_between_members_as_percent_of_their_mean_size": 14.7}, "RPBE against r²SCAN": {"on_each_member's_sign": {"agree": 6, "disagree": 0}, "on_each_pair's_order": {"agree": 11, "disagree": 0, "too_close_to_tell": 4}, "mean_difference": 1.38, "mean_absolute_difference_as_percent_of_the_mean_size": 7.9, "mean_absolute_difference_in_changes_between_members_as_percent_of_their_mean_size": 5.3}, "r²SCAN with spin–orbit coupling against r²SCAN": {"on_each_member's_sign": {"agree": 6, "disagree": 0}, "on_each_pair's_order": {"agree": 11, "disagree": 0, "too_close_to_tell": 4}, "mean_difference": 0.283, "mean_absolute_difference_as_percent_of_the_mean_size": 1.6, "mean_absolute_difference_in_changes_between_members_as_percent_of_their_mean_size": 17.9}}}]}